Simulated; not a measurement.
{"formula": "Y3InO6", "space_group": "Cmc2_1", "property": "Raman spectrum", "method": {"name": "harmonic modes at Γ, from force constants, Born charges and Raman tensors by perturbation theory in r²SCAN, with Placzek's formula for a powder's areas at 532 nm and 300 K, off resonance", "program": "The DFT code, with our own scripts for the modes, their symmetries and their areas", "known_error": "In our tests on 40 insulators, half of 110 measured Raman lines were met within 1.4%, and nine in ten within 7%; the line of largest area was the one that is measured strongest in 8 of 10 crystals (whose spectra we took from memory), and no efficiency was set against a measured one."}, "notes": ["Strongest means of largest area. Widths aren't calculated, and a narrow line may stand taller.", "Only a few kinds of bond are examined in naming a mode's motion, so it may also stretch others.", "Stability away from Γ wasn't calculated.", "The remaining notes are on the crystal's structure and ground state.", "The gap in r²SCAN is typically 20 to 30% too narrow, by our tests."], "values": {"lines_allowed_by_symmetry": 57, "strongest_line_cm-1": 563, "strongest_line_percent_of_area": 18, "strongest_line_efficiency_1e-9_per_cm_per_sr": 91, "total_efficiency_1e-9_per_cm_per_sr": 490, "lines": [{"frequency_cm-1": 49, "symmetry": "A1", "area_percent_of_strongest": null, "kinetic_energy_and_motion": "In 70%, O 17%"}, {"frequency_cm-1": 69, "symmetry": "A2", "area_percent_of_strongest": 15, "kinetic_energy_and_motion": "In 64%, Y 28%"}, {"frequency_cm-1": 112, "symmetry": "B1", "area_percent_of_strongest": 1, "kinetic_energy_and_motion": "Y 65%, In 26%"}, {"frequency_cm-1": 126, "symmetry": "B2", "area_percent_of_strongest": 2, "kinetic_energy_and_motion": "In 59%, Y 29%"}, {"frequency_cm-1": 137, "symmetry": "B1", "area_percent_of_strongest": "<1", "kinetic_energy_and_motion": "Y 72%, In 21%"}, {"frequency_cm-1": 138, "symmetry": "A2", "area_percent_of_strongest": "<1", "kinetic_energy_and_motion": "Y 84%"}, {"frequency_cm-1": 141, "symmetry": "B2", "area_percent_of_strongest": "<1", "kinetic_energy_and_motion": "Y 49%, In 44%"}, {"frequency_cm-1": 145, "symmetry": "A2", "area_percent_of_strongest": 8, "kinetic_energy_and_motion": "Y 63%, O 21%, In 16%"}, {"frequency_cm-1": 151, "symmetry": "A1", "area_percent_of_strongest": 3, "kinetic_energy_and_motion": "Y 73%, O 17%"}, {"frequency_cm-1": 162, "symmetry": "B2", "area_percent_of_strongest": 4, "kinetic_energy_and_motion": "Y 64%, In 32%"}, {"frequency_cm-1": 165, "symmetry": "A1", "area_percent_of_strongest": 3, "kinetic_energy_and_motion": "Y 95%"}, {"frequency_cm-1": 168, "symmetry": "A2", "area_percent_of_strongest": "<1", "kinetic_energy_and_motion": "Y 84%, O 16%"}, {"frequency_cm-1": 174, "symmetry": "B1", "area_percent_of_strongest": 5, "kinetic_energy_and_motion": "Y 73%, In 18%"}, {"frequency_cm-1": 174, "symmetry": "A1", "area_percent_of_strongest": 14, "kinetic_energy_and_motion": "Y 48%, In 28%, O 25%"}, {"frequency_cm-1": 188, "symmetry": "B2", "area_percent_of_strongest": 1, "kinetic_energy_and_motion": "Y 91%"}, {"frequency_cm-1": 202, "symmetry": "A2", "area_percent_of_strongest": "<1", "kinetic_energy_and_motion": "Y 89%"}, {"frequency_cm-1": 224, "symmetry": "A1", "area_percent_of_strongest": 9, "kinetic_energy_and_motion": "Y 81%"}, {"frequency_cm-1": 226, "symmetry": "B2", "area_percent_of_strongest": 2, "kinetic_energy_and_motion": "Y 85%"}, {"frequency_cm-1": 233, "symmetry": "A1", "area_percent_of_strongest": 22, "kinetic_energy_and_motion": "O 73%, In 23%"}, {"frequency_cm-1": 241, "symmetry": "B1", "area_percent_of_strongest": 1, "kinetic_energy_and_motion": "O 61%, Y 36%"}, {"frequency_cm-1": 243, "symmetry": "A2", "area_percent_of_strongest": 6, "kinetic_energy_and_motion": "O 73%, Y 26%"}, {"frequency_cm-1": 254, "symmetry": "B1", "area_percent_of_strongest": "<1", "kinetic_energy_and_motion": "O 68%, Y 31%"}, {"frequency_cm-1": 277, "symmetry": "A1", "area_percent_of_strongest": 3, "kinetic_energy_and_motion": "O 67%, Y 28%"}, {"frequency_cm-1": 289, "symmetry": "A1", "area_percent_of_strongest": 2, "kinetic_energy_and_motion": "Y 71%, O 26%"}, {"frequency_cm-1": 291, "symmetry": "B2", "area_percent_of_strongest": "<1", "kinetic_energy_and_motion": "Y 77%"}, {"frequency_cm-1": 296, "symmetry": "A2", "area_percent_of_strongest": 3, "kinetic_energy_and_motion": "O 89%"}, {"frequency_cm-1": 298, "symmetry": "B2", "area_percent_of_strongest": 3, "kinetic_energy_and_motion": "O 76%, Y 22%"}, {"frequency_cm-1": 301, "symmetry": "B1", "area_percent_of_strongest": 1, "kinetic_energy_and_motion": "O 53%, Y 46%"}, {"frequency_cm-1": 319, "symmetry": "B1", "area_percent_of_strongest": 7, "kinetic_energy_and_motion": "O 93%"}, {"frequency_cm-1": 323, "symmetry": "B2", "area_percent_of_strongest": 13, "kinetic_energy_and_motion": "O 82%"}, {"frequency_cm-1": 339, "symmetry": "A1", "area_percent_of_strongest": 2, "kinetic_energy_and_motion": "O 86%"}, {"frequency_cm-1": 343, "symmetry": "B1", "area_percent_of_strongest": 6, "kinetic_energy_and_motion": "O 97%"}, {"frequency_cm-1": 349, "symmetry": "A2", "area_percent_of_strongest": "<1", "kinetic_energy_and_motion": "O 90%"}, {"frequency_cm-1": 359, "symmetry": "A1", "area_percent_of_strongest": 61, "kinetic_energy_and_motion": "O 88%"}, {"frequency_cm-1": 365, "symmetry": "A2", "area_percent_of_strongest": "<1", "kinetic_energy_and_motion": "O 97%"}, {"frequency_cm-1": 376, "symmetry": "A2", "area_percent_of_strongest": 3, "kinetic_energy_and_motion": "O 97%"}, {"frequency_cm-1": 377, "symmetry": "A1", "area_percent_of_strongest": 16, "kinetic_energy_and_motion": "O 90%"}, {"frequency_cm-1": 382, "symmetry": "B1", "area_percent_of_strongest": 12, "kinetic_energy_and_motion": "O 97%"}, {"frequency_cm-1": 396, "symmetry": "B2", "area_percent_of_strongest": 1, "kinetic_energy_and_motion": "O 94%"}, {"frequency_cm-1": 408, "symmetry": "B1", "area_percent_of_strongest": 19, "kinetic_energy_and_motion": "O 95%"}, {"frequency_cm-1": 410, "symmetry": "A1", "area_percent_of_strongest": 19, "kinetic_energy_and_motion": "O 96%"}, {"frequency_cm-1": 411, "symmetry": "A2", "area_percent_of_strongest": 2, "kinetic_energy_and_motion": "O 96%"}, {"frequency_cm-1": 419, "symmetry": "B2", "area_percent_of_strongest": 5, "kinetic_energy_and_motion": "O 96%"}, {"frequency_cm-1": 429, "symmetry": "B2", "area_percent_of_strongest": 11, "kinetic_energy_and_motion": "O 94%"}, {"frequency_cm-1": 453, "symmetry": "B1", "area_percent_of_strongest": 1, "kinetic_energy_and_motion": "O 94%; stretches In–O"}, {"frequency_cm-1": 457, "symmetry": "A1", "area_percent_of_strongest": 36, "kinetic_energy_and_motion": "O 92%; stretches In–O"}, {"frequency_cm-1": 496, "symmetry": "B2", "area_percent_of_strongest": 4, "kinetic_energy_and_motion": "O 96%; stretches In–O"}, {"frequency_cm-1": 510, "symmetry": "A2", "area_percent_of_strongest": 31, "kinetic_energy_and_motion": "O 96%"}, {"frequency_cm-1": 514, "symmetry": "B2", "area_percent_of_strongest": 3, "kinetic_energy_and_motion": "O 96%"}, {"frequency_cm-1": 541, "symmetry": "A1", "area_percent_of_strongest": 13, "kinetic_energy_and_motion": "O 96%"}, {"frequency_cm-1": 553, "symmetry": "B2", "area_percent_of_strongest": 1, "kinetic_energy_and_motion": "O 95%"}, {"frequency_cm-1": 559, "symmetry": "B1", "area_percent_of_strongest": 11, "kinetic_energy_and_motion": "O 96%"}, {"frequency_cm-1": 563, "symmetry": "A1", "area_percent_of_strongest": 100, "kinetic_energy_and_motion": "O 97%; stretches In–O"}, {"frequency_cm-1": 565, "symmetry": "A2", "area_percent_of_strongest": "<1", "kinetic_energy_and_motion": "O 97%"}, {"frequency_cm-1": 605, "symmetry": "B2", "area_percent_of_strongest": 18, "kinetic_energy_and_motion": "O 99%; stretches In–O"}, {"frequency_cm-1": 608, "symmetry": "A1", "area_percent_of_strongest": 33, "kinetic_energy_and_motion": "O 94%; stretches In–O"}, {"frequency_cm-1": 617, "symmetry": "B2", "area_percent_of_strongest": "<1", "kinetic_energy_and_motion": "O 96%"}], "optical_modes_by_where_symmetry_allows_them": {"Raman": "13A2", "Raman and infrared": "16A1 + 12B1 + 16B2"}, "mean_electronic_permittivity": 4.12}, "structure": {"cell": {"a": 8.9, "b": 11.124, "c": 5.56}, "sites": [["Y", "4a", 0, 0.1009, 0], ["Y", "8b", 0.1969, 0.3927, 0.0539], ["In", "4a", 0, 0.3209, 0.5692], ["O", "4a", 0, 0.2806, 0.2146], ["O", "4a", 0, 0.4756, 0.7862], ["O", "8b", 0.1608, 0.0187, 0.2756], ["O", "8b", 0.1637, 0.2349, 0.7743]], "relaxed_in": "r²SCAN", "starting_structure": "a calculated one from the Alexandria database"}, "ground_state": {"method": "r²SCAN", "program": "dft", "energy_above_hull_meV_per_atom": 57, "magnetic_order": "none"}, "notes_on_the_results": {"notes": ["Its lines under 50 cm⁻¹ aren't counted among the strongest, in the shares or in the efficiencies. They lie close to the laser's own line, and their areas go nearly as the inverse square of an unsure frequency. As calculated, and in percent of the strongest line above 50 cm⁻¹, the area is 216 at 49 cm⁻¹.", "In the vibration at 563 cm⁻¹, with the largest move of an atom taken as 0.1 Å, the first-order changes of length include +0.01 to +0.10 Å for In–O (2.02 to 2.10 Å long, and changing most at 2.08) and −0.07 to +0.02 Å for Y–O (2.23 to 2.62 Å long, and changing most at 2.25).", "For the three strongest lines above 50 cm⁻¹, the sites with at least 15% of the kinetic energy are: O4 (87%) in the A1 line at 563 cm⁻¹; O1 (58%) in the A1 line at 359 cm⁻¹; O2 (55%) and O1 (21%) in the A1 line at 457 cm⁻¹. An element's sites are numbered in the structure's order.", "Polar modes are given at their transverse frequencies, with only the Raman area that is scattered within about 15 cm⁻¹ of those. Their longitudinal and oblique waves scatter at other frequencies, up to 659 cm⁻¹, and are left out of the lines, the total and the shares.", "The remaining notes are on the crystal's structure and ground state.", "Another structure of this formula, one built by analogy in space group R-3, lies 49 meV per atom below the crystal."]}, "run_times": {"this_property": ["r²SCAN DFPT Γ-point phonons, permittivity and Born charges with their ground state (20 atoms, 36 k-points, further k-points of its own for the field's response): 59 s on 16 vCPUs (AMD EPYC).", "r²SCAN DFPT Raman tensors and χ⁽²⁾ with their ground state (20 atoms, 3×3×3 k-mesh, 80-point k-mesh for the density and further k-points of its own for the field's response): 2.9 min on 16 vCPUs (AMD EPYC).", "Together these used 62 vCPU-minutes."]}}